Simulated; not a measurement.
{"formula": "Ba2Ge3", "space_group": "Cmcm", "property": "electric field gradients and quadrupole couplings", "method": {"name": "r²SCAN", "program": "dft", "known_error": "In our tests on 74 crystals, 83 quadrupole couplings of various elements lay typically 10% from the measured ones, and within 25% four times in five, though small ones can be far off."}, "notes": ["The gradients are for atoms at rest. Vzz is the tensor's principal value of largest size. A coupling is the size of eQVzz/h, for the isotope's tabulated quadrupole moment Q (Stone, IAEA, INDC(NDS)-0833, 2021). A site's number counts its element's sites in the structure's order."], "caution": "Some of these results are doubtful; see the notes after them.", "structure": {"cell": {"a": 5.026, "b": 27.393, "c": 4.366}, "sites": [["Ba", "4c", 0, 0.0707, 0.25], ["Ba", "4c", 0, 0.7995, 0.25], ["Ge", "4c", 0, 0.3831, 0.25], ["Ge", "4c", 0, 0.4771, 0.25], ["Ge", "4c", 0, 0.6694, 0.25]], "relaxed_in": "r²SCAN", "starting_structure": "a calculated one from the Alexandria database"}, "values": {"sites": {"Ba1": {"Vzz_1e21_V_per_m2": 1.01, "asymmetry": 0.71, "Vzz_axis": "along b", "isotope": "137Ba", "quadrupole_coupling_size_MHz": 5.75, "highest_NQR_line_MHz": 3.11}, "Ba2": {"Vzz_1e21_V_per_m2": 1.95, "asymmetry": 0.09, "Vzz_axis": "along b (towards a neighbouring Ge)", "isotope": "137Ba", "quadrupole_coupling_size_MHz": 11.1, "highest_NQR_line_MHz": 5.56}, "Ge1": {"Vzz_1e21_V_per_m2": -12.6, "asymmetry": 0.1, "isotope": "73Ge", "quadrupole_coupling_size_MHz": 59.9, "highest_NQR_line_MHz": 9.98}, "Ge2": {"Vzz_1e21_V_per_m2": -8.13, "asymmetry": 0.19, "isotope": "73Ge", "quadrupole_coupling_size_MHz": 38.5, "highest_NQR_line_MHz": 6.41}, "Ge3": {"Vzz_1e21_V_per_m2": -12.4, "asymmetry": 0.47, "isotope": "73Ge", "quadrupole_coupling_size_MHz": 58.8, "highest_NQR_line_MHz": 9.62}}}, "ground_state": {"method": "r²SCAN", "program": "dft", "energy_above_hull_meV_per_atom": 64, "magnetic_order": "none"}, "notes_on_the_results": {"notes": ["At Ge1, Ge2 and Ge3, a coarser mesh of k-points may change the gradient by up to a quarter, or by 0.04 × 10²¹ V/m² where it is small.", "The remaining notes are on the crystal's structure and ground state.", "Learned potentials relaxed some other structures of this formula and put them higher, and DFT didn't calculate them, so one may still be lower."]}, "run_times": {"this_property": ["r²SCAN single point with electric field gradients, 2 runs (10 atoms): 17 s (1,280 k-points) and 22 s (704 k-points) on 16 vCPUs (AMD EPYC)."]}}